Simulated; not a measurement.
{"formula": "Na3AlCr2S6", "space_group": "C2/m", "property": "Bader charges", "method": {"name": "r²SCAN, with Bader's analysis of the density", "program": "our DFT code", "known_error": "In our tests on over 100 crystals, our DFT code's and VASP's mean charges of an element differed by 0.01 e in the median, and by about 0.3 e at most, in perchlorates, where our DFT code's match a calculation with all the electrons."}, "notes": ["A Bader charge is not an oxidation state: in a salt it's usually smaller, and in an alloy it also counts how the atoms share the space.", "Our own script averages the atoms' charges, and gives any maximum of the density on a bond between two like atoms of a non-metal or metalloid to those atoms.", "The remaining notes are on the crystal's structure and ground state.", "r²SCAN can choose the wrong magnetic order, or give one to a crystal that really has none."], "caution": "The crystal's structure or ground state is in some doubt; see the notes after the results.", "values": {"mean_charges_e": {"Na": 0.85, "Al": 2.36, "Cr": 1.43, "S": -1.3}, "mean_basin_volumes_Å3": {"Na": 8.9, "Al": 4.7, "Cr": 9.8, "S": 27.2}}, "structure": {"cell": {"a": 6.179, "b": 10.702, "c": 6.798, "beta": 107.63}, "sites": [["Na", "2a", 0, 0, 0], ["Na", "4g", 0, 0.3322, 0], ["Al", "2d", 0, 0.5, 0.5], ["Cr", "4h", 0, 0.1666, 0.5], ["S", "4i", 0.2346, 0, 0.7012], ["S", "8j", 0.2332, 0.3337, 0.7009]], "relaxed_in": "r²SCAN", "starting_structure": "a calculated one from the Alexandria database"}, "ground_state": {"method": "r²SCAN", "program": "our DFT code", "energy_above_hull_meV_per_atom": 10, "magnetic_order": "ferromagnetic", "kind_of_order_is_decided_in_this_method": false}, "notes_on_the_results": {"notes": ["The remaining notes are on the crystal's structure and ground state.", "The magnetic order is undecided, since the lowest states are too close to rank with confidence.", "The gap depends on the order: in r²SCAN and on the same k-points, another state, with opposed spins and no net moment, has a gap that is 0.09 eV wider.", "Without a U, the gap in r²SCAN of a compound with moments on an open d shell can be several times too narrow."]}, "run_times": {"this_property": ["Our DFT code, r²SCAN single point with Bader charges (12 atoms, 192 k-points, spin-polarised): 24 s on 16 vCPUs (Intel Xeon)."]}}